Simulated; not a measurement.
{"formula": "RbMgPO4", "space_group": "Pna2_1", "property": "relaxed structure and formation energy", "method": {"name": "r²SCAN", "program": "dft", "known_error": "On oxides and halides in our tests, it missed measured formation enthalpies by 0.07 eV per atom and volumes by 1% on average. Its competing phases and elements may have used any of our builds. Put on one zero, their energies agreed within 0.13 meV per atom in nine of ten, but about one magnetic run in fifty ended in another state."}, "notes": ["A learned potential took the relaxation's first steps, and DFT finished it. No distortion of lower symmetry was looked for, except any that an order of spins or orbitals brings, so the crystal may be unstable against one.", "The hull is built from a list of measured and predicted phases of these elements, in the same method. Most of those were relaxed by a learned potential and then loosely by DFT, which in a few left the potential's cell as it was.", "A label such as O1 counts that element's sites, in the structure's order.", "The formation energy is relative to bcc Rb, hcp Mg, black P (measured enthalpies usually start from red P or else from white P, which lies higher) and O₂ molecules.", "The relaxed crystal is itself among the listed phases, one from the Materials Project.", "The gap in r²SCAN is typically 20 to 30% too narrow, by our tests."], "values": {"formation_energy_eV_per_atom": -2.715, "energy_above_hull_meV_per_atom": 0, "cohesive_energy_eV_per_atom": 5.17, "band_gap_eV": 5.22, "gap_is_direct": true, "least_direct_gap_eV": 5.22, "density_g_per_cm3": 3.06, "volume_Å3_per_atom": 15.9, "magnetic_order": "none", "dimensions_of_bonding": 3, "is_polar": true, "nearest_neighbours_Å": {"P–O": 1.53, "Mg–O": 1.91, "Rb–O": 2.87}, "neighbours": {"Rb": "11 O at 2.87 to 3.59 Å [3 more O at 3.98 to 4.10 Å]", "Mg": "4 O at 1.91 to 1.95 Å [MgO₄ tetrahedron, angles 105 to 112°]", "P": "4 O (1 at 1.53 and 3 at 1.54 Å)", "O1": "1 P at 1.53 Å, 1 Mg at 1.91 Å and 3 Rb (1 at 3.24, 1 at 3.34 and 1 at 3.42 Å)", "O2 and O4": "1 P at 1.54 Å, 1 Mg at 1.93 to 1.95 Å and 3 Rb (1 at 2.87 to 2.91 and 2 at 3.41 to 3.59 Å)", "O3": "1 P at 1.54 Å, 1 Mg at 1.92 Å and 2 Rb at 3.01 and 3.09 Å"}, "shortest_distances_of_other_pairs_Å": {"Rb–Mg": 3.63, "Rb–P": 3.65}, "lowest_mixture_of_other_formulas": [{"formula": "RbMg4(PO4)3", "space_group": "Pnnm", "share_of_atoms": 0.714, "formation_energy_eV_per_atom": -2.812, "structure_is_by_analogy": true}, {"formula": "Rb3PO4", "space_group": "Pnma", "share_of_atoms": 0.286, "formation_energy_eV_per_atom": -2.357, "structure_is_from": "the Materials Project"}], "energy_above_that_mixture_meV_per_atom": -33}, "structure": {"cell": {"a": 8.83, "b": 9.331, "c": 5.402}, "sites": [["Rb", "4a", 0.0032, 0.2172, 0], ["Mg", "4a", 0.1858, 0.5805, 0.0164], ["P", "4a", 0.2031, 0.4156, 0.5168], ["O", "4a", 0.0299, 0.4172, 0.5106], ["O", "4a", 0.235, 0.9417, 0.7533], ["O", "4a", 0.2431, 0.77, 0.1168], ["O", "4a", 0.2383, 0.0348, 0.1903]], "relaxed_in": "r²SCAN", "before_relaxation": {"source": "a calculated one from the Materials Project", "space_group": "Pna2_1", "cell": {"a": 8.797, "b": 9.295, "c": 5.386}, "sites": [["Rb", "4a", 0.0039, 0.2153, 0], ["Mg", "4a", 0.1821, 0.5841, 0.0187], ["P", "4a", 0.2069, 0.4197, 0.5179], ["O", "4a", 0.0337, 0.4166, 0.5096], ["O", "4a", 0.2311, 0.9489, 0.7556], ["O", "4a", 0.2349, 0.7755, 0.1166], ["O", "4a", 0.2394, 0.04, 0.1933]]}}, "notes_on_the_results": {"notes": ["Through its 4 O, Mg shares corners with 4 P. Through its 4 O, P shares corners with 4 Mg. That count leaves out Rb.", "Another structure of this formula, one from the Materials Project in space group Pna2_1 too, lies 3 meV per atom below the crystal, which counts as a tie, and has nearly the same volume.", "No moments survive from a start with parallel spins.", "The band gap is direct, at Γ."]}, "run_times": {"relaxation_and_ground_state": ["The learned potential PET-MAD, first guess at the structure, which DFT may not use (28 atoms): 13 s on 4 vCPUs (Intel Xeon).", "r²SCAN single point (28 atoms, 24 k-points, spin-polarised): 33 s on 4 vCPUs (AMD EPYC).", "r²SCAN single point (28 atoms, 90 k-points): 15 s on 16 vCPUs (AMD EPYC).", "r²SCAN relaxation (28 atoms, 24 k-points, 5 steps): 15 s on 16 vCPUs (AMD EPYC).", "r²SCAN single point with band energies (28 atoms, 24 k-points, bands at 35 k-points): 14 s on 16 vCPUs (AMD EPYC).", "r²SCAN single point with band energies (28 atoms, 24 k-points, bands at 4 k-points): 23 s on 4 vCPUs (AMD EPYC).", "Together these used 16 vCPU-minutes."]}}